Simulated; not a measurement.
{"formula": "BSe", "space_group": "P-3m1", "property": "effective masses", "method": {"name": "r²SCAN+rVV10 without spin–orbit coupling or phonons, as the bare bands' conductivity masses, averaged over each edge's carriers at 300 K", "program": "The DFT code and BoltzTraP2 26.3.1", "known_error": "In our tests against HSE06 with spin–orbit coupling, r²SCAN's mean masses were 8% off for the electrons of 12 semiconductors and 13% off for the holes of nine, which were mostly too light."}, "notes": ["A carrier's mass is the harmonic mean over directions.", "The distance to the next band is the least at one k-point, among the states within 0.1 eV of the edge.", "Coordinates of k are in the reciprocal axes of the conventional cell.", "The remaining notes are on the crystal's structure and ground state.", "The gap in r²SCAN+rVV10 is typically 20 to 30% too narrow, by our tests."], "structure": {"cell": {"a": 3.256, "c": 7.17}, "sites": [["B", "2c", 0, 0, 0.1172], ["Se", "2d", "1/3", "2/3", 0.2454]], "relaxed_in": "r²SCAN+rVV10", "starting_structure": "a calculated one from the Alexandria database"}, "values": {"electron_mass_mₑ": 0.37, "electron_masses_by_direction_mₑ": {"in the ab plane": 0.33, "along c": 0.46}, "electron_density_of_states_mass_mₑ": 1.4, "effective_density_of_conduction_states_at_300_K_per_cm3": 4.4e+19, "conduction_bottom_at": "near k = (0.3, 0, 0.13)", "distance_to_the_next_conduction_band_eV": 0.57, "hole_mass_mₑ": 0.57, "hole_masses_by_direction_mₑ": {"in the ab plane": 1.5, "along c": 0.26}, "hole_density_of_states_mass_mₑ": 0.87, "effective_density_of_valence_states_at_300_K_per_cm3": 2e+19, "valence_top_at": "A", "distance_to_the_next_valence_band_eV": 0.92}, "ground_state": {"method": "r²SCAN+rVV10", "program": "dft", "energy_above_hull_meV_per_atom": 15, "magnetic_order": "none"}, "notes_on_the_results": {"notes": ["The conduction band comes within 0.02 eV of its bottom at a point near k = (0.3, 0, 0.13) too.", "The remaining notes are on the crystal's structure and ground state.", "The crystal's relaxation began in space group C2/m with 4 atoms in the primitive cell, and ended within 0.03 Å of the higher symmetry of space group P-3m1.", "The crystal lies 15 meV per atom above another structure of this formula, one from our own calculations in space group C2/m."]}, "run_times": {"this_property": ["r²SCAN+rVV10 single point with band energies, 6 runs (4 atoms, 128 k-points): from 6 s (bands at 1 k-point) to 9 s (bands at 231 k-points) on 4 vCPUs (AMD EPYC), summing to 45 s.", "BoltzTraP2, band interpolation and Boltzmann transport (4 atoms, 3 bands, 741 irreducible k-points): 15 s on 4 vCPUs (Intel Xeon).", "Together these used 4.0 vCPU-minutes."]}}